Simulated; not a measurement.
{"formula": "ZnRhF5", "space_group": "C2/c", "property": "point defect", "of": {"defect": "Ni on Rh's site"}, "method": {"name": "HSE06 supercell at one k-point, with the atoms held where r²SCAN left them after a search in PBEsol, and corrected for its size", "program": "VASP 6.6.1, with our DFT code for the band gap and the permittivities, and pydefect 0.10.1 for the correction", "known_error": "Twelve levels of V to Ni in five semiconductors, none an oxide or halide, lay 0.2 eV too near the valence band on average and up to 0.75."}, "notes": ["Charges from +1 to −3 were calculated, in a supercell of 70 atoms whose images lie 9.7 Å apart. There, at one mean-value k-point, away from Γ, VASP relaxed 27 defect structures with PBEsol, and then, with r²SCAN, the best at each charge that the defect held. A relaxation stops, often at its first step in the second functional, once it is predicted to gain under 4 meV more in the first or 8 meV in the second, and that gain is counted. One that runs out of steps may have up to 50 meV left. The size correction (after Kumagai and Oba) uses a static permittivity of 5.1 to 12.5 by axis.", "The remaining notes are on the crystal's structure and ground state.", "In our tests on compounds of Rh, Ir, Pd, Pt or Au with oxygen or a halogen, the gap in r²SCAN was typically 30 to 50% narrower than HSE06's, which may itself be too wide."], "caution": "Some of these results are doubtful; see the notes after them.", "structure": {"cell": {"a": 8.333, "b": 6.293, "c": 7.351, "beta": 114.21}, "sites": [["Zn", "4e", 0, 0.4811, 0.25], ["Rh", "4a", 0, 0, 0], ["F", "4e", 0, 0.1179, 0.25], ["F", "8f", -0.035, 0.3059, 0.5337], ["F", "8f", 0.2482, 0.5662, 0.8546]], "relaxed_in": "r²SCAN", "starting_structure": "a calculated one from the Alexandria database"}, "values": {"stable_charges": null, "transition_levels": null}, "ground_state": {"method": "r²SCAN", "program": "our DFT code", "energy_above_hull_meV_per_atom": 71, "magnetic_order": "none"}, "notes_on_the_results": {"notes": ["VASP then ran HSE06 on three of the defect's structures and on the perfect cell, with the atoms held. Those are the states that were stable in r²SCAN or might become so, with any other spin that lay lowest in PBEsol but that neither of the two could hold, and the hybrid hasn't tested any other charge. The valence-band top is the perfect cell's highest level, moved by r²SCAN's step from its k-point to the true top, and the gap of 3.2 eV is HSE06's by our DFT code.", "Its levels in HSE06 aren't settled, since not every run finished soundly.", "Counting from the valence-band top, the study from r²SCAN's energies, in the same gap, has (0/−1) not settled.", "These further numbers aren't settled. HSE06 has only a state at a charge of −1, and so no level.", "The remaining notes are on the crystal's structure and ground state.", "The crystal's relaxation moved far from the starting structure."]}, "run_times": {"this_property": ["Our DFT code, r²SCAN single point (14 atoms, 63 k-points): 5 s on 4 vCPUs (AMD EPYC).", "Our DFT code, HSE06 single point with band energies (14 atoms, 98 k-points, bands at 2 k-points): 72 s on 16 vCPUs (Intel Xeon).", "Our DFT code, r²SCAN single point with band energies (14 atoms, 128 k-points, bands at 4 k-points): 7 s on 4 vCPUs (AMD EPYC).", "Our DFT code, r²SCAN DFPT Γ-point phonons, permittivity and Born charges with their ground state (14 atoms, 147 k-points, further k-points of its own for the field's response): 86 s on 16 vCPUs (Intel Xeon).", "pydefect, finite-size charge corrections, 27 runs: 1 to 3 s each on 4 vCPUs, summing to 65 s.", "Its runs, timed or not, include those on the perfect crystal, and the semilocal search for the defect's structures."]}}